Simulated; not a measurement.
{"formula": "InS", "space_group": "P6_3/mmc", "property": "lattice thermal conductivity", "of": {"temperature_K": 300}, "method": {"name": "the phonons' Boltzmann equation with three-phonon, four-phonon and isotope scattering, and wave-like tunnelling between branches, on forces from r²SCAN+rVV10", "program": "The DFT code, phono3py 4.13 and FourPhonon 1.3, with our own scripts for the force constants", "known_error": "In our test of r²SCAN+rVV10 near 300 K on 14 crystals of layers or chains, and none of molecules, it was typically a factor of 1.4 from the measured value, and mostly too high."}, "notes": ["The conductivity is a mean over directions, for the perfect lattice as it is at 0 K, whether or not that survives to this temperature.", "The force constants were fitted to the forces in 78 randomly displaced supercells, with Born charges found by perturbation theory with r²SCAN.", "Across weak bonds the value is the least sure: in three layered crystals, other random supercells moved it by 11 to 24%, and the ratio of the best direction to the worst by up to 37%.", "The strongest bonds set the cubic forces' share, which says little of a loosely held atom.", "The carriers' medians are weighted by the heat that each mode carries, and that of the free path needn't be the product of the other two. These medians follow whichever modes still carry the heat, so more scattering can raise them.", "The carriers' speed along a direction is only its part that way, and the figures that name no direction are of the mean.", "Branches are counted from the lowest at each wavevector.", "The phonons' mesh has 1,445 wavevectors, and a listed mode's share of the heat is that of all its equivalent wavevectors together. The modes nearest Γ also stand for the longer waves that the mesh misses, so their shares, and those of the lowest frequencies, depend on the mesh.", "The grains' walls are taken to scatter every phonon. The values by axis within one grain include tunnelling.", "Wavevectors q are in the reciprocal axes of the conventional cell.", "The remaining notes are on the crystal's structure and ground state.", "The gap in r²SCAN+rVV10 is typically 20 to 30% too narrow, by our tests."], "values": {"conductivity_W_per_m_K": 10, "conductivity_by_axis_W_per_m_K": {"a": 14, "b": 14, "c": 2.1}, "isotopically_pure_conductivity_W_per_m_K": 10, "conductivity_in_100_nm_grains_W_per_m_K": 5.6, "conductivity_by_axis_within_one_100_nm_grain_W_per_m_K": {"a": 7.8, "b": 7.8, "c": 1.0}, "frequency_below_which_heat_is_carried_in_100_nm_grains_cm-1": {"50%": 62, "90%": 99}, "percent_of_heat_by_the_lowest_three_branches_in_100_nm_grains": 30, "lattice_thermal_diffusivity_mm2_per_s": 7.0, "isochoric_heat_capacity_MJ_per_m3_K": 1.46, "heat_carriers": {"median_free_path_nm": 68, "median_speed_km_per_s": 1.8, "median_lifetime_ps": 36, "percent_of_heat_capacity_that_carries_half_the_heat": 3.0}, "heat_carriers_along_the_best_direction": {"median_speed_km_per_s": 1.5, "median_lifetime_ps": 35, "percent_of_heat_capacity_that_carries_half_the_heat": 2.1}, "heat_carriers_along_the_worst_direction": {"median_speed_km_per_s": 0.83, "median_lifetime_ps": 59, "percent_of_heat_capacity_that_carries_half_the_heat": 0.38}, "frequency_below_which_heat_is_carried_cm-1": {"50%": 48, "90%": 91}, "percent_of_heat_by_frequency_cm-1": {"0 to 20": 11, "20 to 40": 27, "40 to 60": 25, "60 to 80": 20, "80 to 100": 12, "100 to 120": 3, "over 120": 3}, "percent_of_heat_by_branch": {"1": 11, "2": 12, "3": 16, "4": 13, "5": 12, "6": 8, "7 to 24": 28}, "modes_that_carry_the_most_heat": [{"branch": 3, "at": "q = (1/17, 0, 0)", "equivalent_wavevectors": 6, "frequency_cm-1": 24, "speed_km_per_s": 4.0, "lifetime_ps": 180, "percent_of_heat": 4.8}, {"branch": 4, "at": "q = (1/17, 0, 1/5)", "equivalent_wavevectors": 12, "frequency_cm-1": 26, "speed_km_per_s": 3.8, "lifetime_ps": 110, "percent_of_heat": 4.4}, {"branch": 2, "at": "q = (1/17, 0, 0)", "equivalent_wavevectors": 6, "frequency_cm-1": 13, "speed_km_per_s": 2.2, "lifetime_ps": 350, "percent_of_heat": 2.8}, {"branch": 2, "at": "q = (1/17, 0, 1/5)", "equivalent_wavevectors": 12, "frequency_cm-1": 15, "speed_km_per_s": 2.1, "lifetime_ps": 150, "percent_of_heat": 1.9}, {"branch": 5, "at": "q = (2/17, 0, 1/5)", "equivalent_wavevectors": 12, "frequency_cm-1": 47, "speed_km_per_s": 3.4, "lifetime_ps": 61, "percent_of_heat": 1.5}, {"branch": 1, "at": "q = (1/17, 0, 1/5)", "equivalent_wavevectors": 12, "frequency_cm-1": 14, "speed_km_per_s": 1.9, "lifetime_ps": 150, "percent_of_heat": 1.4}, {"branch": 5, "at": "q = (1/17, 1/17, 1/5)", "equivalent_wavevectors": 12, "frequency_cm-1": 42, "speed_km_per_s": 3.4, "lifetime_ps": 50, "percent_of_heat": 1.3}, {"branch": 1, "at": "q = (1/17, 0, 0)", "equivalent_wavevectors": 6, "frequency_cm-1": 10, "speed_km_per_s": 1.8, "lifetime_ps": 180, "percent_of_heat": 1.2}], "heat_capacity_weighted_anharmonic_linewidth_percent_of_frequency": 0.71, "cubic_forces_at_classical_thermal_displacements_percent_of_harmonic": 19, "four_phonon_percent_of_heat_carrying_phonons_scattering": 15, "tunnelling_percent_of_conductivity": 0}, "structure": {"cell": {"a": 3.869, "c": 16.212}, "sites": [["In", "4e", 0, 0, 0.164], ["S", "4f", "1/3", "2/3", 0.0917]], "relaxed_in": "r²SCAN+rVV10", "starting_structure": "a calculated one from the Alexandria database"}, "ground_state": {"method": "r²SCAN+rVV10", "program": "dft", "energy_above_hull_meV_per_atom": 15, "magnetic_order": "none"}, "notes_on_the_results": {"notes": ["The conductivity would be 25% higher without four-phonon scattering, and 11% lower in the relaxation-time approximation.", "Our own correction for the longest sound waves, which phono3py's mesh samples poorly, gives 8% of the conductivity.", "By the fitted force constants, the lowest optical mode at Γ is 22 cm⁻¹, moving the atoms mostly perpendicular to c, with 80% of its kinetic energy on In and 20% on S; and the lowest mode of the waves that double the cell, at A, is 15 cm⁻¹, moving the atoms mostly perpendicular to c, with 79% of its kinetic energy on In and 21% on S. Under 40 cm⁻¹ the fit can be off by tens of cm⁻¹, and can hide a weak instability. A mode can be low because its atoms are heavy, so these shares needn't show which atom is held most loosely.", "A separate calculation of its harmonic spectrum, by frozen waves, found no imaginary mode at its own wavevectors.", "The remaining notes are on the crystal's structure and ground state.", "The crystal lies 15 meV per atom above another structure of this formula, a measured one (COD 1540925) in space group Pnnm."]}, "run_times": {"this_property": ["Drawing of randomly displaced supercells: 1 s on 4 vCPUs (Intel Xeon).", "r²SCAN+rVV10 single point, 66 runs: from 5 s (40 atoms, 5 k-points) to 22 s (40 atoms, 24 k-points) on 16 vCPUs (AMD EPYC), summing to 9.8 min.", "r²SCAN+rVV10 single point, 16 runs (24 atoms): from 12 s (9 k-points) to 18 s (10 k-points) on 4 vCPUs (AMD EPYC), summing to 3.9 min.", "r²SCAN DFPT permittivity and Born charges with their ground state (8 atoms, 128 k-points, 784-point k-mesh for the density and further k-points of its own for the field's response): 37 s on 16 vCPUs (AMD EPYC).", "phono3py and FourPhonon, phonon Boltzmann transport with three-phonon scattering and randomly sampled four-phonon processes, after a fit of force constants to given forces (8 atoms, 1,445 three-phonon q-points): 3.8 min on 16 vCPUs (AMD EPYC).", "Together these used 4.1 vCPU-hours."]}}